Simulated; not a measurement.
{"formula": "Pm5Re2O12", "space_group": "C2/m", "property": "relaxed structure and formation energy", "method": {"name": "r²SCAN", "program": "our DFT code", "known_error": "On compounds of trivalent lanthanides with 4f in the core in our tests, it missed measured volumes by 1.5% and five formation enthalpies by 0.1 eV per atom on average. Its competing phases and elements may have used any of our builds. Put on one zero, their energies agreed within 0.13 meV per atom in nine of ten, but about one magnetic run in fifty ended in another state."}, "notes": ["A learned potential took the relaxation's first steps, and DFT finished it. No distortion of lower symmetry was looked for, except any that an order of spins or orbitals brings, so the crystal may be unstable against one.", "The values with spin–orbit coupling rest on a further run, with no atom moved and the spins started along c. All the others leave it out. In our tests on six compounds, our DFT code and VASP differed by 0.01 eV per atom on average in the coupling's effect on the formation energy.", "The hull is built from a list of measured and predicted phases of these elements, in the same method. Most of those were relaxed by a learned potential and then loosely by DFT, which in a few left the potential's cell as it was.", "The density takes Pm's mass number as 145.", "A label such as Pm1 counts that element's sites, in the structure's order.", "The formation energy is relative to double hcp Pm, hcp Re and O₂ molecules.", "Our list of phases has no other structure of this formula, so none was compared.", "Pm is calculated as trivalent, with its 4f electrons held in the core, so their moment and levels are left out. Its PAW file is pslibrary's, regenerated with an added f projector that was set by agreement with VASP.", "Holding 4f in the core leaves false steps in formation energy from one lanthanide to the next. In our tests against measurement, and relative to La₂O₃, the sesquioxides in plain r²SCAN are bound too weakly by 0.4 eV for each Pr, 0.25 for Nd and 0.1 for Sm, and too strongly by up to 0.1 for Tb to Er and 0.2 for Tm. Gd's and Lu's, with 4f in the valence, are 0.15 and 0.2 too weak on that scale. The steps are smaller in alloys. The energy above the hull mostly cancels these steps. A frozen 4f shell overstates the lanthanides' contraction. In our r²SCAN tests against measured cells, insulators' volumes were typically 2% too large with Pr or Nd and 1 to 2% too small with Dy to Tm, against 0.5% too large with Y, La or Lu.", "Promethium has no stable isotope, so this crystal is radioactive.", "Its gap is called direct or indirect in the zone of the magnetic cell, which is twice as large as the crystal's primitive cell and folds its bands.", "Its values with spin–orbit coupling are our DFT code's without it, plus the changes that VASP finds in r²SCAN, since our DFT code can't add it with our PAW files that hold 4f electrons in the core.", "The magnetic orders were compared without spin–orbit coupling, which is strong on Re, and can change which is lowest.", "r²SCAN can choose the wrong magnetic order, or give one to a crystal that really has none."], "caution": "Some of these results are doubtful; see the notes after them.", "values": {"formation_energy_eV_per_atom": -3.083, "energy_above_hull_meV_per_atom": 15, "band_gap_eV": 0.23, "gap_is_direct": false, "least_direct_gap_eV": 0.32, "density_g_per_cm3": 7.94, "volume_Å3_per_atom": 14.19, "magnetic_order_without_4f_moments": "antiferromagnetic", "kind_of_order_is_decided_in_this_method": true, "net_moment_without_4f_moments_μB_per_formula_unit": 0.0, "formation_energy_with_spin_orbit_eV_per_atom": -3.068, "band_gap_with_spin_orbit_eV": 0.23, "dimensions_of_bonding": 3, "is_polar": false, "nearest_neighbours_Å": {"Re–O": 1.95, "Pm–O": 2.32}, "neighbours": {"Pm1": "6 O (2 at 2.32 and 4 at 2.38 Å) [PmO₆ octahedron, angles 75 to 105°]", "Pm2 and Pm3": "7 O at 2.34 to 2.52 Å", "Re": "6 O (2 at 1.95, 2 at 1.98 and 2 at 2.08 Å) and 1 Re at 2.46 Å [ReO₆ octahedron, angles 77 to 103°]", "O1": "2 Re at 1.98 Å (77° apart) and 1 Pm at 2.32 Å", "O2": "2 Re at 2.08 Å (103° apart) and 2 Pm at 2.41 and 2.45 Å", "O3": "4 Pm at 2.34 to 2.39 Å", "O4": "1 Re at 1.95 Å and 3 Pm (1 at 2.35, 1 at 2.51 and 1 at 2.52 Å)"}, "shortest_distances_of_other_pairs_Å": {"Pm–Re": 3.47, "Pm–Pm": 3.64}, "lowest_mixture_of_other_formulas": [{"formula": "Pm2ReO5", "space_group": "P4/n", "share_of_atoms": 0.702, "formation_energy_eV_per_atom": -3.032, "structure_is_by_analogy": true}, {"formula": "Pm3ReO8", "space_group": "P2_1/c", "share_of_atoms": 0.21, "formation_energy_eV_per_atom": -3.078, "structure_is_by_analogy": true}, {"formula": "Pm2O3", "space_group": "Ia-3", "share_of_atoms": 0.088, "formation_energy_eV_per_atom": -3.675, "structure_is_from": "the Materials Project"}], "energy_above_that_mixture_meV_per_atom": 15}, "structure": {"cell": {"a": 12.776, "b": 5.723, "c": 7.745, "beta": 107.86}, "sites": [["Pm", "2a", 0, 0, 0], ["Pm", "4i", 0.3063, 0, 0.1439], ["Pm", "4i", 0.3134, 0, 0.6703], ["Re", "4h", 0, 0.215, 0.5], ["O", "4i", 0.0007, 0, 0.7002], ["O", "4i", 0.4989, 0, 0.3324], ["O", "8j", 0.1553, 0.2519, 0.0767], ["O", "8j", 0.1598, 0.2484, 0.5791]], "relaxed_in": "r²SCAN", "before_relaxation": {"source": "a calculated one from the Alexandria database", "space_group": "C2/m", "cell": {"a": 12.833, "b": 5.762, "c": 7.794, "beta": 107.9}, "sites": [["Pm", "2a", 0, 0, 0], ["Pm", "4i", 0.306, 0, 0.1438], ["Pm", "4i", 0.314, 0, 0.6716], ["Re", "4h", 0, 0.2132, 0.5], ["O", "4i", 0.0004, 0, 0.7013], ["O", "4i", 0.4988, 0, 0.3308], ["O", "8j", 0.1552, 0.2518, 0.0763], ["O", "8j", 0.161, 0.2488, 0.5801]]}}, "notes_on_the_results": {"notes": ["Through its 6 O, Pm1 shares edges with 2 Pm, and corners with 8 Pm (Pm–O–Pm 119 to 121°) and 4 Re. Through its 7 O, Pm2 shares edges with 7 Pm and 2 Re, and corners with 3 Pm. Through its 7 O, Pm3 shares edges with 6 Pm and 2 Re, and corners with 3 Pm and 2 Re. Through its 6 O, Re shares edges with 4 Pm and 2 Re, and corners with 4 Pm.", "The relaxed crystal is itself among the listed phases, one built by analogy with a form of Tb₅Re₂O₁₂.", "In VASP's r²SCAN, the gap with spin–orbit coupling is 0.23 eV, against 0.23 eV without it. Spin–orbit coupling changes the gap by at most a third, and on average narrows the direct gaps by under a third of the least one, so the bands are taken not to be inverted by it. Its band edges weren't searched for again with spin–orbit coupling, so its gap with that may be too wide.", "Without a U, the gap in r²SCAN of a compound with moments on an open d shell can be several times too narrow."]}, "run_times": {"relaxation_and_ground_state": ["The learned potential PET-OMat, first guess at the structure, which DFT may not use (19 atoms): 9 s on 4 vCPUs (Intel Xeon).", "Our DFT code, r²SCAN single point, 2 runs (19 atoms, 36 k-points, spin-polarised): 19 to 25 s each on 4 vCPUs (Intel Xeon).", "Our DFT code, r²SCAN single point, 18 runs: from 6 s (19 atoms, 120 k-points, spin-polarised, light settings) to 89 s (38 atoms, 80 k-points, spin-polarised) on 16 vCPUs, summing to 11 min.", "Our DFT code, r²SCAN relaxation, 3 runs (spin-polarised): from 18 s (19 atoms, 180 k-points, 6 steps) to 78 s (38 atoms, 45 k-points, 6 steps) on 16 vCPUs, summing to 2.4 min.", "Our DFT code, r²SCAN single point with band energies, 2 runs (38 atoms, 80 k-points, spin-polarised): 2.8 min (bands at 155 k-points) and 3.5 min (bands at 29 k-points) on 16 vCPUs (Intel Xeon)."]}}